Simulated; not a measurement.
{"property": "how strain changes a hop's barrier", "host": "cuprite Cu2O", "formula": "Cu2O", "defect": "an interstitial N", "symbol": "N_i", "method": "Plane-wave PAW DFT, in a supercell of 120 sites with one k-point away from Γ, Gaussian smearing of 0.01 eV and no symmetry, at 0 K and without vibrations, dispersion or spin–orbit coupling. The starts are the lowest form and the highest saddle of the lowest path for long-range travel that a search with elastic bands had found in r²SCAN, without strain and with an older build. r²SCAN relaxed the atoms to 0.005 eV/Å without strain, and to 0.01 at each strain of the series. The saddle, to twice those forces, came from a minimum-mode search that tested its curvature and order once but not its ends, and was mostly followed by relaxations across that mode and our own Newton steps along it. HSE06, PBEsol and DD-r²SCAN each moved the atoms again, without strain. Each method has its own lattice and elastic constants, and its cutoff's middle is 570 eV in r²SCAN, 510 eV in HSE06, 510 eV in PBEsol and 570 eV in DD-r²SCAN. DD-r²SCAN is a dielectric-dependent global hybrid on r²SCAN, whose 12.1% of exact exchange is the inverse of r²SCAN's optical permittivity. Each relaxed cell was searched for lower electronic states, with an open shell's net spin held. A strained one starts from the unstrained structure and magnetic order, so another form may come lower under strain. Dipoles come from the stress less the perfect supercell's, averaged over the defect's own symmetry. Charged formation energies have Kumagai and Oba's correction, with r²SCAN's static permittivity and its slope in the strain. Their dipoles take the band edge's own slope, in place of the program's estimated offset. A barrier is a plain difference of energies.", "known_error": "This kind missed its check against measurements. The main methods missed five measured migration volumes, all small, by 93% of their mean size on average. Only one was in a host with a gap, germanium, where r²SCAN has the right sign but over twice the size. No saddle's anisotropy was checked. A migration volume can depend on the supercell's size, mostly in oxides and Ge. In r²SCAN a larger supercell changed 13 of 77 migration volumes by over 10% and 0.5 Å³, with a median of 19% among those. Ten of them were among the 32 in oxides, and two among the five in Ge.", "definitions": "Strain and stress are positive in tension. The conventional cell's a lies along x and its b in the plane of x and y, and tensors are listed as xx, yy, zz, yz, xz and xy. The elastic dipole is minus the formation energy's slope in the strain, with the atoms' chemical potentials fixed. The relaxation volume is that energy's slope in the pressure, where 1 Å³ is 6.24 meV/GPa. It's the crystal's change of volume at a fixed number of sites. An atom's listed neighbours are only its nearest, and may leave out bonds that are over about a tenth longer. A charged defect's values depend on where its electrons go, and have the Fermi level tied to the valence band's top unless they name the conduction band. Where a strain splits either edge, dipoles and slopes take its mean. The barrier is the saddle's energy over the lowest form's, which needn't lie beside it, and leaves out the defect's formation. The migration dipole is the saddle's less the mean over the lowest form's orientations, and a positive migration volume means that pressure raises the barrier. Under biaxial strain the crystal is a film on the named plane with a free face, and under uniaxial stress a bar along the named direction with free sides, both by linear elasticity. Slopes are for the printed orientation under each equivalent plane or direction. The series takes at each sign the one that lowers the energy most, as if the defect could turn, and does so for the form and the saddle separately, so it gives the easiest copy of this hop, which needn't be enough for long-range travel. The barrier's slopes hold only while a strain splits the lowest form's orientations by less than kT.", "notes": ["In its lowest form the added N has taken a site of O, and the atom between the sites is the O that it ousted.", "The search for this path had a higher r²SCAN barrier in a larger supercell, so the barrier here, and any rate from it, probably depends on the cell's size.", "Another saddle on the path lay within 0.15 eV of this one, and could become the highest under strain.", "Another form lay within 0.15 eV of the lowest, and could fall below it under strain.", "Another path's top lay within 0.15 eV of this saddle, and could come lower under strain.", "This charge needn't be the stable one at a given Fermi level.", "All the methods share a supercell and k-point that needn't have the host's symmetry. Where an unpaired electron has nearly equal orbitals to choose from, that can pick one or turn the dipole.", "PBEsol has no value for the saddle, since an atom moved 0.40 Å from r²SCAN's structure."], "host_crystal": {"space_group": "Pn-3m", "a_b_c_Å": {"r²SCAN": [4.247, 4.247, 4.247], "HSE06": [4.282, 4.282, 4.282], "PBEsol": [4.224, 4.224, 4.224], "DD-r²SCAN": [4.249, 4.249, 4.249]}, "volume_per_atom_Å3": {"r²SCAN": 12.77, "HSE06": 13.08, "PBEsol": 12.56, "DD-r²SCAN": 12.78}, "bulk_modulus_GPa": {"r²SCAN": 128, "HSE06": 114, "PBEsol": 132, "DD-r²SCAN": 126}, "elastic_constants_in_r²SCAN_GPa": {"C11": 140, "C12": 122, "C44": 6}, "band_gap_eV": {"r²SCAN": 0.79, "HSE06": 1.97, "PBEsol": 0.56, "DD-r²SCAN": 1.83}, "gap_under_pressure_meV_per_GPa": {"r²SCAN": 18.2, "HSE06": 23.9, "PBEsol": 18.3, "DD-r²SCAN": 20.7}}, "lowest_form": {"charge": 1, "net_spin_μB": 2, "structure_in_r²SCAN": {"point_group_within_0.04_Å": "1", "in_words": "One N has 4 Cu at 1.78 to 1.85 Å, and lies 0.45 Å from a site of O, which in the perfect crystal has 4 neighbours at a mean 1.84 Å. One O lies between the sites, with 4 Cu at 1.93 to 2.00 Å. The host's other largest moves are Cu by 0.37 Å, O by 0.35 Å and Cu by 0.31 Å. The largest moments, in μB, are 0.36 on Cu, 0.34 on Cu, 0.31 on Cu and 0.28 on O.", "nearest_atoms_Å": ["N 0.05 -1.27 -0.02", "O -0.05 1.27 0.02", "Cu 1.13 -2.09 1.14", "Cu -1.13 -2.06 -1.09", "Cu -0.97 -0.12 0.99", "Cu 1.03 -0.05 -1.02", "Cu -1.02 2.58 -1.09", "Cu 1.06 2.56 1.00", "O 0.05 3.77 -0.06"]}, "Bader_charges_and_volumes_in_r²SCAN": "N -1.13 e and 10.6 Å³; O -1.02 e and 11.1 Å³; the perfect host's Cu +0.57 e and 13.9 Å³; the perfect host's O -1.15 e and 10.5 Å³", "elastic_dipole_eV": {"r²SCAN": [0.6, 3.1, 0.8, 0.3, 0.1, 0.3], "HSE06": [1.5, 4.1, 1.6, 0.1, -0.3, 0.2], "PBEsol": [0.2, 2.9, 0.8, 0.5, 0.2, 0.0], "DD-r²SCAN": [1.1, 3.6, 1.2, 0.1, -0.2, 0.2]}, "relaxation_volume_Å3": {"r²SCAN": 1.9, "HSE06": 3.4, "PBEsol": 1.6, "DD-r²SCAN": 2.5}, "relaxation_volume_with_the_Fermi_level_at_the_conduction_band_Å3": {"r²SCAN": 4.8, "HSE06": 7.2, "PBEsol": 4.5, "DD-r²SCAN": 5.8}}, "saddle": {"charge": 1, "net_spin_μB": 2, "structure_in_r²SCAN": {"point_group_within_0.04_Å": "1", "in_words": "One N lies between the sites, with 4 Cu at 1.87 to 2.02 Å. The host's other largest moves are Cu by 0.81 Å, O by 0.59 Å, O by 0.50 Å and Cu by 0.50 Å. The largest moments, in μB, are 0.47 on N, 0.29 on Cu, 0.28 on Cu and 0.21 on Cu.", "nearest_atoms_Å": ["N 0.00 0.00 0.00", "Cu -0.75 0.02 1.71", "Cu 1.77 0.45 0.55", "Cu -0.75 0.18 -1.79", "Cu -0.75 -1.88 0.05", "O 0.81 1.51 1.77", "O -2.05 -0.98 -1.02", "Cu -2.95 -2.15 -2.06"]}, "Bader_charges_and_volumes_in_r²SCAN": "N -1.00 e and 10.7 Å³", "elastic_dipole_eV": {"r²SCAN": [-0.8, -2.2, -2.8, 2.2, 1.4, 1.2], "HSE06": [1.3, -1.2, -1.3, 2.4, 2.0, 2.1], "DD-r²SCAN": [-0.3, -2.5, -2.5, 2.2, 1.8, 1.7]}, "relaxation_volume_Å3": {"r²SCAN": -2.4, "HSE06": -0.5, "DD-r²SCAN": -2.2}, "relaxation_volume_with_the_Fermi_level_at_the_conduction_band_Å3": {"r²SCAN": 0.5, "HSE06": 3.3, "DD-r²SCAN": 1.1}}, "hop": {"largest_moves_between_its_ends": "N by (-0.5, 1.2, 0.1) Å", "barrier_eV": {"r²SCAN": 0.98, "HSE06": 1.15, "DD-r²SCAN": 1.06}, "migration_dipole_eV": {"r²SCAN": [-2.3, -3.7, -4.3, 2.2, 1.4, 1.2], "HSE06": [-1.1, -3.6, -3.7, 2.4, 2.0, 2.1], "DD-r²SCAN": [-2.3, -4.5, -4.5, 2.2, 1.8, 1.7]}, "migration_volume_Å3": {"r²SCAN": -4.3, "HSE06": -3.9, "DD-r²SCAN": -4.8}, "slopes_of_the_barrier": {"meV_per_%_of_biaxial_strain": {"(0 0 1)": {"r²SCAN": -16, "HSE06": -15, "DD-r²SCAN": -11}, "(0 1 0)": {"r²SCAN": 1, "HSE06": -14, "DD-r²SCAN": -11}, "(1 0 0)": {"r²SCAN": 40, "HSE06": 54, "DD-r²SCAN": 50}}, "meV_per_%_of_strain_under_uniaxial_stress": {"[1 1 0], [1 0 1]": {"r²SCAN": -22, "HSE06": -33, "DD-r²SCAN": -28}, "[1 0 -1]": {"r²SCAN": 23, "HSE06": 22, "DD-r²SCAN": 23}, "[1 -1 0]": {"r²SCAN": 16, "HSE06": 23, "DD-r²SCAN": 21}, "[0 1 1]": {"r²SCAN": -27, "HSE06": -13, "DD-r²SCAN": -17}, "[0 1 -1]": {"r²SCAN": 43, "HSE06": 50, "DD-r²SCAN": 45}}}, "classical_rates_with_an_assumed_prefactor_of_1e13_per_s": {"at_400_°C": {"log10_of_hops_per_s": {"r²SCAN": 5.7, "HSE06": 4.4, "DD-r²SCAN": 5.0}, "factor_at_1_GPa_of_pressure": {"r²SCAN": 1.6, "HSE06": 1.5, "DD-r²SCAN": 1.7}, "range_of_the_methods_in_decades": 1.3}}}, "agreement_of_the_methods": "Each of the defect's volumes and slopes has 3 to 4 methods. Of the 13 that aren't close to zero, they differ on the sign of 1 (the biaxial slope for the barrier on (0 1 0)), and their range is a median 32% of the largest size.", "series_in_r²SCAN": {"hydrostatic_pressure": {"volume_change_%": [-1.5, 0.0, 1.5], "pressure_GPa": [1.99, 0.0, -1.85], "lowest_form": {"mean_distance_from_N_to_its_4_nearest_Cu_Å": [1.81, 1.816, 1.823]}, "saddle": {"mean_distance_from_N_to_its_4_nearest_Cu_Å": [1.931, 1.938, 1.951]}, "barrier_eV": [0.925, 0.981, 1.028]}, "biaxial_strain_on_(0 0 1)_unless_another_is_named": {"strain_%": [-2.0, -1.0, 0.0, 1.0, 2.0], "stress_GPa": [-0.95, -0.48, 0.0, 0.48, 0.97], "volume_change_per_unit_strain": 0.25, "lowest_form": {"plane": ["(0 1 0)", "(0 1 0)", null, "(1 0 0)", "(1 0 0)"], "mean_distance_from_N_to_its_4_nearest_Cu_Å": [1.814, 1.815, 1.816, 1.817, 1.819]}, "saddle": {"plane": ["(1 0 0)", "(1 0 0)", null, "(0 0 1)", "(0 0 1)"], "mean_distance_from_N_to_its_4_nearest_Cu_Å": [1.932, 1.94, 1.938, 1.947, 1.946]}, "barrier_eV": [0.987, 0.983, 0.981, 0.992, 1.006]}, "uniaxial_stress_along_[1 1 0]_unless_another_is_named": {"strain_%": [-1.0, 0.0, 1.0], "stress_GPa": [-0.2, 0.0, 0.2], "volume_change_per_unit_strain": 0.05, "lowest_form": {"direction": ["[1 0 -1]", null, "[0 1 1]"], "mean_distance_from_N_to_its_4_nearest_Cu_Å": [1.817, 1.816, 1.817]}, "saddle": {"direction": ["[0 1 -1]", null, "[0 1 1]"], "mean_distance_from_N_to_its_4_nearest_Cu_Å": [1.937, 1.938, 1.937]}, "barrier_eV": [0.948, 0.981, 0.964]}}, "run_times": ["r²SCAN relaxation and search for lower states of the perfect supercell, in the DFT code (120 atoms): 319 s on 8 vCPUs (AMD EPYC).", "r²SCAN relaxation and search for lower states, in the DFT code (121 atoms): 4,273 s on 8 vCPUs (Intel Xeon).", "r²SCAN relaxations and searches for lower states under strain of the perfect supercell, in the DFT code, 7 runs (120 atoms): 534 to 1,272 s each on 8 vCPUs (AMD EPYC, Intel Xeon).", "r²SCAN relaxations and searches for lower states under strain, in the DFT code (121 atoms): 5,101 s on 8 vCPUs (Intel Xeon).", "r²SCAN saddle search and search for lower states, in the DFT code (121 atoms): 10,891 s on 8 vCPUs (Intel Xeon).", "r²SCAN saddle searches and searches for lower states under strain, in the DFT code (121 atoms): 6,964 s on 8 vCPUs (AMD EPYC).", "HSE06 relaxation and search for lower states of the perfect supercell, in the DFT code (120 atoms): 37 s on one H200.", "HSE06 relaxation and search for lower states, in the DFT code (121 atoms): 65 s on one H100.", "HSE06 saddle search and search for lower states, in the DFT code (121 atoms): 185 s on one H100.", "PBEsol relaxation and search for lower states of the perfect supercell, in the DFT code (120 atoms): 108 s on 8 vCPUs (AMD EPYC).", "PBEsol relaxation and search for lower states, in the DFT code (121 atoms): 859 s on 8 vCPUs (AMD EPYC).", "PBEsol saddle search and search for lower states, in the DFT code (121 atoms): 1,864 s on 8 vCPUs (AMD EPYC).", "DD-r²SCAN relaxation and search for lower states of the perfect supercell, in the DFT code (120 atoms): 50 s on one H100.", "DD-r²SCAN relaxation and search for lower states, in the DFT code (121 atoms): 134 s on one H100.", "DD-r²SCAN saddle search and search for lower states, in the DFT code (121 atoms): 210 s on one H100."]}